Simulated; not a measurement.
{"formula": "Ni3Pt", "space_group": "Cmcm", "property": "magnetic ground state among collinear orders", "method": {"name": "r²SCAN", "program": "dft", "known_error": "On metals of V to Ni other than oxides and halides in our tests, it told rightly whether a magnet has a net moment or is an antiferromagnet in 82 of 96, made strong magnets' net moments 14% too large on average, and gave moments to 13 of 22 that have no magnetic order. Its competing phases and elements may have used any of our builds. Put on one zero, their energies agreed within 0.13 meV per atom in nine of ten, but about one magnetic run in fifty ended in another state."}, "notes": ["The moments are spins alone, and a site's is that within a sphere whose radius is about 0.4 of its atom's shortest bond.", "A label such as Ni1 counts that element's sites, in the structure's order.", "The values with spin–orbit coupling rest on a further run, with no atom moved and the spins started along c. All the others leave it out.", "Moments that are too large can reverse the polarisation's sign, as they do in iron.", "In our tests r²SCAN made most magnetic metals' net moments too large, a few by over half. A weak moment can be several times too large, and even a large one may not be real."], "caution": "Some of these results are doubtful; see the notes after them.", "structure": {"cell": {"a": 5.112, "b": 8.814, "c": 4.252}, "sites": [["Ni", "4c", 0, 0.0916, 0.25], ["Ni", "8g", 0.2451, 0.8401, 0.25], ["Pt", "4c", 0, 0.5941, 0.25]], "relaxed_in": "r²SCAN", "starting_structure": "a calculated one from the Alexandria database"}, "values": {"magnetic_order": "ferromagnetic", "kind_of_order_is_decided_in_this_method": true, "net_moment_μB_per_formula_unit": 2.63, "magnetisation_T": 0.64, "site_moments_μB": {"Ni1": 0.86, "Ni2": 0.81, "Pt": 0.37}, "spin_polarisation_at_fermi_level_percent": -73, "with_spin_orbit": {"sizes_of_spin_moments_μB": {"Ni": 0.87, "Pt": 0.41}, "net_spin_moment_μB_per_formula_unit": 2.81}, "without_it_on_the_same_k_points": {"sizes_of_spin_moments_μB": {"Ni": 0.89, "Pt": 0.42}, "net_spin_moment_μB_per_formula_unit": 2.88}, "list_of_orders": [{"order": "parallel spins", "energy_meV_per_magnetic_atom": 0}, {"order": "spins opposed in none of the Ni2–Ni2 pairs at 2.50 Å and 1/4 of the Ni1–Ni2 pairs at 2.55 Å (0.1 μB on Pt)", "energy_meV_per_magnetic_atom": 48}, {"order": "spins opposed in none of the Ni2–Ni2 pairs at 2.50 Å, none of the Ni2–Pt pairs at 2.51 Å, 1/4 of the Ni1–Ni2 pairs at 2.55 Å and all of the Ni2–Pt pairs at 2.59 Å (0.2 μB on Pt)", "energy_meV_per_magnetic_atom": 58}, {"order": "spins opposed in all of the Ni2–Ni2 pairs at 2.50 Å and half of the Ni1–Ni2 pairs at 2.55 Å (0.1 μB on Pt)", "energy_meV_per_magnetic_atom": 86}]}, "measured": ["Measured on Ni0.75Pt0.25 (alloy): saturation moment per atom 0.44 μB."], "ground_state": {"method": "r²SCAN", "program": "dft", "energy_above_hull_meV_per_atom": 76}, "notes_on_the_results": {"notes": ["By their coarse meshes of k-points, the list's energies can be several meV off.", "The polarisation is averaged over about 0.1 eV, and is negative since it favours the minority spin.", "The crystal lies 76 meV per atom above another structure of this formula, one from the Materials Project in space group Pm-3m.", "This is the lowest state found from 26 collinear starts. The list's distances and energies, per Ni, are from rougher runs with fewer k-points, on the structure relaxed from parallel spins. With the two compared states relaxed and with the full k-points, the best other state lies 46 meV per Ni higher. The list leaves out further states, from +62 up."]}}